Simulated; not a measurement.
{"formula": "KNa2ScCl6", "space_group": "R3", "property": "band gap", "method": {"name": "HSE06, without phonons or spin–orbit coupling, but for the values that name the coupling", "program": "dft"}, "notes": ["HSE06's band edges were sought on its k-mesh, at points where the ground state's bands lie at or near their edges, and where its own levels pointed to a narrower gap. So a place that symmetry doesn't fix is usually taken from those bands, and is only rough.", "Coordinates of k are in the reciprocal axes of the conventional cell."], "structure": {"cell": {"a": 6.928, "c": 18.818}, "sites": [["K", "3a", 0, 0, 0], ["Na", "3a", 0, 0, 0.1953], ["Na", "3a", 0, 0, 0.7115], ["Sc", "3a", 0, 0, 0.5171], ["Cl", "9b", 0.0344, 0.3581, 0.1118], ["Cl", "9b", 0.0724, 0.7052, 0.2669]], "relaxed_in": "r²SCAN+rVV10", "starting_structure": "a calculated one from the Alexandria database"}, "values": {"band_gap_eV": 5.81, "gap_type": "direct", "valence_top_at": "near k = (0.46, −0.16, 0.49)", "conduction_bottom_at": "near k = (0.46, −0.16, 0.49)", "least_direct_gap_eV": 5.81, "band_gap_with_spin_orbit_eV": 5.79}, "ground_state": {"method": "r²SCAN+rVV10", "program": "dft", "energy_above_hull_meV_per_atom": 31, "band_gap_eV": 4.62, "magnetic_order": "none"}, "notes_on_the_results": {"notes": ["The conduction bands are as low at the zone-boundary point k = (0.5, 0, 0.5), to within 0.01 eV.", "The gap with spin–orbit coupling is HSE06's, less the 0.02 eV that the coupling takes from the gap in r²SCAN on this structure."], "on_the_method": {"known_error": "In our tests on ten ionic halides to which it gave 4 to 6 eV, HSE06 was 1.1 to 2.6 eV narrower than the measured band gap."}}, "run_times": {"this_property": ["HSE06 single point with band energies (10 atoms, 25 k-points, bands at 7 k-points): 32 s on 16 vCPUs (Intel Xeon).", "r²SCAN single point, 2 runs (10 atoms): 13 s (50 k-points) and 16 s (162 k-points) on 4 vCPUs (Intel Xeon).", "r²SCAN single point with band energies, 3 runs (10 atoms, 50 k-points): from 17 s (bands at 41 k-points) to 23 s (bands at 49 k-points) on 4 vCPUs (Intel Xeon), summing to 57 s.", "r²SCAN+SOC single point with band energies (10 atoms, 50 k-points, with a search for the band edges over many further k-points): 19 s on 16 vCPUs (AMD EPYC).", "Together these used 19 vCPU-minutes.", "Of these, the runs added for a study of the band edges with spin–orbit coupling (methods run: r²SCAN, r²SCAN+SOC) used 11 vCPU-minutes.", "A calculation may also rest on runs that weren't added for it."]}}